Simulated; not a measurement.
{"formula": "BaCaCdAs2", "space_group": "Cmc2_1", "property": "spin–orbit splittings at the band edges", "method": {"name": "r²SCAN with spin–orbit coupling", "program": "dft", "known_error": "In our tests on 11 semiconductors with no atom heavier than tellurium, r²SCAN's split-off energies were typically 5% under the measured ones (in Carrier and Wei, arXiv:cond-mat/0403409), while its gaps are usually too narrow, and its spin splittings have had only one test against measurement (Sakano et al., arXiv:1205.3005)."}, "notes": ["The bands, and so the gap, were made self-consistent with spin–orbit coupling, with no atom moved.", "Coordinates of k are in the reciprocal axes of the conventional cell."], "caution": "Some of these results are doubtful; see the notes after them.", "structure": {"cell": {"a": 4.441, "b": 17.772, "c": 7.095}, "sites": [["Ba", "4a", 0, 0.1981, 0], ["Ca", "4a", 0, 0.026, 0.3092], ["Cd", "4a", 0, 0.4051, 0.1398], ["As", "4a", 0, 0.1673, 0.5283], ["As", "4a", 0, 0.4442, 0.5208]], "relaxed_in": "r²SCAN+rVV10", "starting_structure": "a calculated one, made by putting other elements into a structure from the Materials Project or the Crystallography Open Database and relaxing it with the learned potential PET-OMat"}, "values": {"r²SCAN_gap_without_the_coupling_eV": 1.08, "r²SCAN_gap_with_the_coupling_eV": 1.01, "valence_top_at": "near k = (0.01, 0, 0)", "conduction_bottom_at": "zone-boundary point k = (0, 1, 0)", "valence_spin_splitting_meV": 17, "valence_spin_splitting_coefficient_α_eV_Å": 0.45, "conduction_spin_splitting_meV": 0, "conduction_spin_splitting_coefficient_α_eV_Å": "under 0.05"}, "ground_state": {"method": "r²SCAN+rVV10", "program": "dft", "energy_above_hull_meV_per_atom": 0, "magnetic_order": "none"}, "notes_on_the_results": {"notes": ["Without the coupling, the valence edge at Γ has three levels within 302 meV. With it, the second pair of levels there lies 112 meV lower than the first, and the third 433 meV lower. The closest fit to one threefold level has a split-off energy of 259 meV. That doesn't count as a value, since levels so far apart may be unrelated, and fit by chance.", "Without the coupling, the conduction edge isn't a threefold level that lies clear of the other bands, so it gets no split-off energy.", "Spins at the valence edge: the band's two branches lie 17 meV apart. The edge lies 0.020 Å⁻¹ from Γ, where time reversal makes them meet, and 2.0 meV higher than the band there. Near Γ they part by 2αk, with a linear coefficient α of 0.45 eV Å along [1 0 0] and next to nothing across it. The spins keep mostly to one axis, along [0 1 0]. Their component along it makes up 100% of their squared length, with each direction of k weighted by its splitting squared. Rashba's pattern makes up 49% of the spins' squared length, with the same weights.", "Spins at the conduction edge: the band's two branches lie within 1 meV of each other. Near the zone-boundary point k = (0, 1, 0) they have no splitting that is linear in k, or one with a coefficient under 0.05 eV Å. The fit gives about 0.024, which is too small to be resolved here.", "The remaining notes are on the crystal's structure and ground state.", "At its size, the gap in r²SCAN+rVV10 is typically 20 to 40% too narrow, by our tests, and can be under half the real one."]}, "run_times": {"this_property": ["r²SCAN single point, 2 runs (10 atoms): 15 s (36 k-points) and 23 s (160 k-points) on 4 vCPUs (Intel Xeon).", "r²SCAN single point with band energies, 2 runs (10 atoms, 36 k-points): 15 s (bands at 14 k-points) and 44 s (bands at 62 k-points) on 4 vCPUs (Intel Xeon).", "r²SCAN+SOC single point with band energies (10 atoms, 36 k-points, with a search for the band edges over many further k-points): 51 s on 16 vCPUs (Intel Xeon).", "Together these used 20 vCPU-minutes."]}}